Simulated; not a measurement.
{"formula": "K3Al4(PO4)2F9", "space_group": "P2_1/m", "property": "refractive index and optical absorption", "method": {"name": "r²SCAN by independent particles, moved to HSE06's gap, without excitons, local fields, phonons or spin–orbit coupling", "program": "dft", "known_error": "In our tests on 54 crystals with direct gaps over 1.2 eV, it missed the refractive index measured below the gap by 3% on average, while Abbe numbers were about a quarter too high, and absorption near the edge was often only half the measured."}, "notes": ["The onsets share the error of HSE06's gap. In our tests on 19 crystals other than halides to which it gave over 6 eV, HSE06 missed the measured gap, mostly an edge of absorption, by 0.65 eV on average, and was usually too narrow.", "The remaining notes are on the crystal's structure and ground state.", "The gap in r²SCAN is typically 20 to 30% too narrow, by our tests."], "structure": {"cell": {"a": 6.725, "b": 13.881, "c": 7.274, "beta": 105.89}, "sites": [["K", "2e", 0.0786, 0.25, 0.0429], ["K", "4f", 0.1866, 0.5102, 0.2912], ["Al", "2e", 0.0265, 0.25, 0.5523], ["Al", "2e", 0.5167, 0.25, 0.5395], ["Al", "4f", 0.3276, 0.6224, 0.8182], ["P", "4f", 0.3463, 0.1017, 0.7858], ["O", "4f", 0.1362, 0.154, 0.7245], ["O", "4f", 0.3146, 0.5018, 0.7095], ["O", "4f", 0.4215, 0.1038, 0.0043], ["O", "4f", 0.4978, 0.6505, 0.3024], ["F", "2e", 0.2355, 0.25, 0.4367], ["F", "2e", 0.6764, 0.25, 0.1088], ["F", "2e", 0.7956, 0.25, 0.6327], ["F", "4f", 0.0908, 0.6567, 0.6222], ["F", "4f", 0.1553, 0.592, 0.9551], ["F", "4f", 0.4722, 0.6614, 0.6461]], "relaxed_in": "r²SCAN", "starting_structure": "a measured one from the Crystallography Open Database"}, "values": {"refractive_index_at_long_wavelengths": 1.47, "electronic_permittivity": 2.16, "refractive_index_at_589_nm": 1.48, "birefringence_at_long_wavelengths": 0.005, "birefringence_at_589_nm": 0.006, "abbe_number": 110, "onset_of_direct_absorption_at_1_per_μm_eV": 9.04, "onset_above_band_gap_eV": 1.49, "onset_of_direct_absorption_at_10_per_μm_eV": 9.77, "direct_absorption_at_589_nm_per_μm": 0, "efficiency_of_an_ideal_solar_cell_0.5_μm_thick_by_direct_absorption_percent": 0.0}, "ground_state": {"method": "r²SCAN", "program": "dft", "energy_above_hull_meV_per_atom": 0, "magnetic_order": "none"}, "notes_on_the_results": {"notes": ["Every transition is moved up by 1.12 eV, which makes the least direct gap 7.55 eV, as in HSE06. That is also its band gap.", "The transition across r²SCAN's least direct gap, at Γ, is forbidden or nearly so: its Kane energy 2|p|²/m is under 0.01 eV. The first transition at that point whose mean Kane energy is 1 eV or more lies 1.47 eV higher.", "Direct absorption that is under 1 per μm, but can still matter in a thick piece, begins at the least direct gap of 7.55 eV.", "Some polarisation reaches 1 per μm at 9.01 eV, and at 9.18 eV all of them do, a spread of 0.17 eV. The first polarisation lies along b and the last at 31° from c, 90° apart.", "Up to 15 eV, the mean ε₂, smoothed by 0.1 eV, has a peak of 1.8 at 13.5 eV."]}, "run_times": {"this_property": ["HSE06 single point with band energies (52 atoms, 12 k-points, bands at 6 k-points): 35 s on 32 vCPUs (AMD EPYC).", "r²SCAN single point with independent-particle optics (52 atoms, 24 k-points, 314 bands, k·p interpolation between the k-points): 64 s on 16 vCPUs (AMD EPYC).", "r²SCAN single point with independent-particle optics (52 atoms, 24 k-points, 1 k-point for the optics, 101 empty bands): 30 s on 16 vCPUs (AMD EPYC).", "Together these used 44 vCPU-minutes."]}}